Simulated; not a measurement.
{"formula": "MgTi5", "space_group": "P-6m2", "property": "relaxed structure and formation energy", "method": {"name": "r²SCAN", "program": "dft", "known_error": "On alloys and other crystals with few anions or none in our tests, it missed measured formation enthalpies by 0.05 eV per atom and volumes by 1.5% on average. Its competing phases and elements may have used any of our builds. Put on one zero, their energies agreed within 0.13 meV per atom in nine of ten, but about one magnetic run in fifty ended in another state."}, "notes": ["A learned potential took the relaxation's first steps, and DFT finished it. No distortion of lower symmetry was looked for, except any that an order of spins or orbitals brings, so the crystal may be unstable against one.", "The hull is built from a list of measured and predicted phases of these elements, in the same method. Most of those were relaxed by a learned potential and then loosely by DFT, which in a few left the potential's cell as it was.", "In our tests the cohesive energies of 22 transition metals missed by 0.4 eV per atom on average, and a compound carries its elements' errors in proportion.", "The states at the Fermi level are averaged over about 0.1 eV.", "A label such as Ti1 counts that element's sites, in the structure's order.", "The formation energy is relative to hcp Mg and ω-Ti (lower in r²SCAN than its usual form).", "The relaxed crystal is itself among the listed phases, one from the Materials Project."], "caution": "Some of these results are doubtful; see the notes after them.", "values": {"formation_energy_eV_per_atom": 0.073, "energy_above_hull_meV_per_atom": 73, "cohesive_energy_eV_per_atom": 4.12, "band_gap_eV": 0.0, "states_at_fermi_level_per_eV_per_atom": 0.73, "unenhanced_sommerfeld_coefficient_mJ_per_K2_per_mol_of_atoms": 1.73, "density_g_per_cm3": 4.05, "volume_Å3_per_atom": 18.01, "magnetic_order": "none", "dimensions_of_bonding": 3, "is_polar": false, "nearest_neighbours_Å": {"Ti–Ti": 2.8, "Mg–Mg": 2.96}, "neighbours": {"Mg": "6 Mg at 2.96 Å and 6 Ti at 3.10 Å [anticuboctahedron]", "Ti1": "12 Ti (6 at 2.89 and 6 at 2.96 Å) [anticuboctahedron]", "Ti2": "12 Ti (3 at 2.80, 3 at 2.89 and 6 at 2.96 Å) [anticuboctahedron]", "Ti3": "9 Ti (3 at 2.80 and 6 at 2.96 Å) and 3 Mg at 3.10 Å [anticuboctahedron]"}, "lowest_mixture_of_other_formulas": [{"formula": "Ti", "share_of_atoms": 0.833}, {"formula": "Mg", "share_of_atoms": 0.167}], "energy_above_that_mixture_meV_per_atom": 73}, "structure": {"cell": {"a": 2.955, "c": 14.29}, "sites": [["Mg", "1a", 0, 0, 0], ["Ti", "1d", "1/3", "2/3", 0.5], ["Ti", "2g", 0, 0, 0.3367], ["Ti", "2h", "1/3", "2/3", 0.1813]], "relaxed_in": "r²SCAN", "before_relaxation": {"source": "a calculated one from the Open Quantum Materials Database", "space_group": "P-6m2", "cell": {"a": 2.946, "c": 14.274}, "sites": [["Mg", "1a", 0, 0, 0], ["Ti", "1d", "1/3", "2/3", 0.5], ["Ti", "2g", 0, 0, 0.3371], ["Ti", "2h", "1/3", "2/3", 0.1817]]}}, "notes_on_the_results": {"notes": ["In a separate calculation of its elastic constants at 0 K, a strain lowered the structure's energy, so it came out mechanically unstable. These values are for it undistorted.", "Learned potentials relaxed some other structures of this formula and put them higher, and DFT didn't calculate them, so one may still be lower. The nearest are in space groups Cm and Amm2, and are estimated to lie about 30 and 40 meV per atom higher.", "No lower state came from starting with parallel or opposed spins."]}, "run_times": {"relaxation_and_ground_state": ["The learned potential PET-MAD, first guess at the structure, which DFT may not use (6 atoms): 12 s on 4 vCPUs (AMD EPYC).", "r²SCAN single point, 9 runs: from 7 s (6 atoms, 432 k-points, light settings) to 28 s (12 atoms, 288 k-points, spin-polarised, light settings) on 4 vCPUs (AMD EPYC), summing to 2.1 min.", "r²SCAN single point, 3 runs (12 atoms, spin-polarised, light settings): from 11 s (216 k-points) to 26 s (288 k-points) on 16 vCPUs, summing to 57 s.", "r²SCAN relaxation (6 atoms, 507 k-points, 6 steps): 15 s on 4 vCPUs (AMD EPYC).", "r²SCAN single point with band energies (6 atoms, 507 k-points, bands at 174 k-points): 14 s on 4 vCPUs (AMD EPYC).", "Together these used 26 vCPU-minutes."]}}